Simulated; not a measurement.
{"material": "amorphous SiO₂/largely crystalline HfO₂ with an oxide layer of 75% Ge and 25% Ce", "family": "dipole layers between amorphous silica and largely crystalline hafnia", "design": {"dopant": "Ge", "codopant": "Ce", "share": 25}, "added_cations_1e14_per_cm2": {"Ce": 1.81, "Ge": 5.44}, "method": "Learned potentials made this structure. NEP89 quenched the two films, and PET-MAD relaxed them, and then, with every mass set to 25 u, melted the middle of the stack at 5000 K, held it at 3200 K for 4.5 ps, cooled it to 1400 K in 9 ps and then to 100 K, and relaxed it. r²SCAN at 500 eV (PAW, Γ point, dipole correction) then relaxed it for up to 12 steps, towards 0.12 eV/Å. Atoms tagged 0 stayed where the potentials put them, and those tagged 2 moved as one body. The undoped stacks' and crystalline oxides' values were calculated beforehand in the DFT code, with the same PAW files. A threshold shift is the vacuum step of a blank, which is the same stack with a layer of HfO₂, less this stack's.", "check_against_measurements": "This method missed its check: for six elements, differences between mean shifts were 0.32 V off, where 0.25 was allowed and predicting no change gives 0.44. That supports a large change's direction, and not its size. The other quantities are unchecked. No measured shift was compared for Ce. No measured shift was compared for Ge.", "limits": "There is no silicon channel, gate metal or fixed charge, and the layer was put at the interface by hand. The potentials have no explicit long-range electrostatics. PET-MAD's energies favour large dipoles more than r²SCAN's do, so it probably exaggerates differences between layers. The slab's free faces can set its gap. The melt's height is fixed by an assumed volume for each oxide, which the added thickness mostly repeats.", "note": "This is one small glass. Its step scatters from glass to glass by 0.6 to 1.2 V, depending on the layer, so only the mean of many is a prediction. A state's shares are as the DFT code divides it among the atoms, and another division would give other shares.", "zero_of_the_shifts": "The blank only adds HfO₂ to HfO₂, which should shift nothing, yet its vacuum step lies 0.26 ± 0.05 V from that of the stack with no layer, for an unknown cause. So the zero of these shifts is unsure by about that much, and those from the blank were mostly more negative than the measured ones.", "threshold_shift_of_all_cells_V": {"mean": -0.281, "standard_error": 0.07, "cells": 121, "mean_from_the_stack_with_no_layer": -0.006}, "left_out_of_the_mean_because": "the gap was under 0.2 eV", "r2SCAN": {"vacuum_step_hafnia_less_silica_eV": 0.1, "slab_gap_eV": 0.038, "highest_filled_state_shares": {"Si": 0.0, "O": 0.94, "Hf": 0.05, "Ge": 0.0, "Ce": 0.0}, "lowest_empty_state_shares": {"Si": 0.0, "O": 0.02, "Hf": 0.0, "Ge": 0.0, "Ce": 0.97}, "threshold_shift_V": -1.895, "largest_force_left_eV_per_angstrom": 0.066, "dopants": {"Ce": {"effective_coordination_number": 3.08, "oxygen_bond_angstrom": 2.12, "share_of_its_oxygens_on_Si": 0.5, "share_of_its_oxygens_on_Hf": 0.17}, "Ge": {"effective_coordination_number": 4.09, "oxygen_bond_angstrom": 1.779, "share_of_its_oxygens_on_Si": 0.39, "share_of_its_oxygens_on_Hf": 0.48}}, "Si_O_Si_bridges": 40, "oxygens_on_one_Si": 16, "O_O_bonds": 0}, "structure_from_the_learned_potentials": {"cell_angstrom": [10.5, 10.5, 29.0], "elements": "Si O O Si O O Si O O O O O O O O O O O Si Si O Si O O O O Si Si O O Si O O Si Si O Si O Si Si O O O O Si Si O O O O O O O Si Si O O O Si Si Si O O Si O O O Si O O O Si O O O O Hf O O O O Hf O O O O Hf O O O O O O Hf O Hf O O Hf O O O O Hf Hf Hf Hf Hf O Hf Hf Hf Hf O Hf Hf Hf O Hf O O O O Hf O Hf O O O O O O O O O O Hf O O Hf O Hf O O Ge O O O Ge Ge O O O O O O O Ge O Ge Ge O Ce Ce O O O O", "tags": "001001101000110110010000100110111011001001111000011011011100100101110101111211211112112222121222212212221121211121221122111221112212122211222112111111111111111111111111", "positions_angstrom": [[9.808, 4.388, 5.924], [6.827, 3.411, 7.718], [8.911, 7.121, 12.01], [0.954, 9.727, 6.372], [6.502, 7.398, 5.376], [4.921, 6.768, 9.889], [2.956, 4.512, 9.112], [2.878, 5.903, 8.28], [8.292, 7.57, 9.723], [0.759, 0.532, 5.386], [5.803, 4.938, 5.928], [9.678, 7.114, 7.379], [10.351, 5.697, 16.056], [4.596, 0.666, 11.611], [9.866, 4.404, 7.539], [2.884, 7.964, 9.598], [10.376, 2.45, 12.379], [4.779, 7.23, 7.213], [6.358, 0.833, 6.36], [8.112, 10.034, 13.394], [8.28, 4.0, 5.53], [10.03, 7.358, 5.816], [0.396, 3.266, 5.431], [7.738, 0.859, 7.258], [6.262, 4.267, 10.161], [0.888, 8.255, 5.69], [6.811, 3.658, 6.121], [9.941, 10.216, 10.785], [0.805, 0.501, 11.111], [4.859, 0.7, 7.076], [10.445, 4.491, 9.076], [3.567, 7.324, 12.511], [6.796, 9.087, 13.029], [3.263, 0.778, 7.51], [5.812, 3.279, 8.975], [3.009, 5.048, 10.693], [3.914, 7.117, 8.556], [10.159, 9.804, 7.394], [4.813, 0.587, 10.01], [6.037, 6.415, 6.571], [4.265, 3.652, 8.537], [7.753, 2.996, 11.906], [5.83, 1.771, 9.539], [1.467, 3.888, 8.988], [2.925, 7.164, 14.119], [0.844, 1.93, 6.236], [7.196, 6.24, 7.729], [6.655, 10.052, 5.378], [10.175, 5.834, 5.25], [9.441, 4.778, 12.662], [10.414, 6.014, 9.828], [2.39, 1.992, 6.799], [10.455, 8.652, 10.567], [1.127, 1.426, 12.447], [7.415, 8.677, 5.773], [8.726, 10.3, 11.866], [9.574, 3.646, 10.144], [3.424, 0.777, 9.132], [9.21, 0.554, 7.905], [8.287, 7.394, 8.148], [9.313, 3.435, 11.758], [6.299, 2.237, 5.515], [8.869, 8.301, 5.128], [9.679, 7.249, 10.594], [10.222, 1.77, 7.436], [5.13, 3.375, 12.396], [5.542, 9.645, 9.82], [6.464, 3.981, 11.753], [7.6, 8.695, 7.415], [9.158, 0.323, 9.488], [2.43, 9.941, 7.04], [8.354, 5.927, 13.012], [4.635, 1.398, 14.392], [6.27, 0.676, 20.184], [6.337, 5.49, 20.058], [6.276, 9.024, 23.86], [8.697, 6.839, 16.387], [8.201, 0.42, 17.974], [2.778, 9.027, 23.862], [6.405, 6.551, 16.655], [10.146, 8.376, 16.494], [9.643, 9.495, 18.154], [0.966, 3.201, 15.046], [4.523, 6.621, 21.858], [1.454, 2.394, 17.841], [4.068, 0.255, 18.108], [4.521, 2.623, 23.434], [9.774, 6.585, 23.819], [1.025, 9.346, 22.049], [2.775, 3.772, 23.872], [8.218, 5.563, 18.012], [6.272, 1.33, 23.805], [4.496, 5.476, 18.233], [2.775, 10.461, 22.329], [1.017, 1.375, 21.849], [6.277, 10.462, 22.332], [4.521, 1.371, 21.848], [4.241, 7.221, 15.028], [9.776, 10.465, 22.335], [9.776, 9.029, 23.867], [9.645, 5.514, 20.288], [4.526, 9.344, 22.043], [8.025, 1.374, 21.853], [4.526, 7.877, 23.439], [1.119, 1.332, 19.643], [8.109, 1.436, 19.673], [1.022, 2.623, 23.439], [2.874, 4.15, 18.524], [6.27, 3.772, 23.862], [0.969, 6.653, 19.829], [7.883, 6.971, 19.672], [9.597, 4.126, 18.627], [8.028, 7.878, 23.439], [2.649, 7.971, 19.673], [6.273, 5.212, 22.338], [2.773, 5.213, 22.344], [4.586, 6.865, 19.675], [7.649, 0.785, 14.268], [1.025, 7.879, 23.444], [9.773, 1.333, 23.81], [4.778, 3.054, 18.59], [2.669, 2.623, 19.981], [9.981, 7.951, 19.544], [9.775, 5.215, 22.345], [8.028, 6.623, 21.857], [0.436, 9.557, 14.96], [6.196, 8.008, 19.888], [7.597, 3.257, 19.015], [8.025, 4.097, 22.052], [8.029, 9.346, 22.047], [9.981, 2.583, 19.826], [2.775, 6.584, 23.815], [8.124, 8.131, 17.944], [2.771, 1.33, 23.8], [1.024, 4.099, 22.057], [6.278, 6.582, 23.81], [6.248, 4.422, 17.935], [9.785, 0.115, 20.106], [4.52, 4.094, 22.047], [8.023, 2.626, 23.439], [9.772, 3.774, 23.871], [4.435, 1.447, 19.699], [2.836, 0.079, 20.25], [1.021, 6.626, 21.861], [5.226, 7.835, 16.38], [4.124, 8.097, 17.802], [9.248, 9.144, 14.09], [1.035, 0.494, 13.722], [0.378, 2.252, 16.409], [3.346, 6.762, 10.909], [6.892, 5.464, 12.358], [2.079, 5.773, 14.14], [9.46, 3.081, 16.951], [8.18, 6.454, 14.475], [6.358, 3.062, 16.427], [1.939, 8.384, 14.414], [1.286, 10.017, 18.355], [4.213, 1.91, 12.821], [0.038, 0.544, 16.282], [2.976, 9.445, 18.66], [1.321, 4.899, 15.502], [5.892, 9.413, 15.977], [6.357, 8.296, 11.245], [6.206, 1.046, 15.925], [0.934, 5.089, 18.574], [2.837, 5.469, 20.222], [2.538, 2.228, 12.368], [2.621, 4.688, 16.615]]}, "structure_after_r2SCAN": {"cell_angstrom": [10.5, 10.5, 29.0], "elements": "Si O O Si O O Si O O O O O O O O O O O Si Si O Si O O O O Si Si O O Si O O Si Si O Si O Si Si O O O O Si Si O O O O O O O Si Si O O O Si Si Si O O Si O O O Si O O O Si O O O O Hf O O O O Hf O O O O Hf O O O O O O Hf O Hf O O Hf O O O O Hf Hf Hf Hf Hf O Hf Hf Hf Hf O Hf Hf Hf O Hf O O O O Hf O Hf O O O O O O O O O O Hf O O Hf O Hf O O Ge O O O Ge Ge O O O O O O O Ge O Ge Ge O Ce Ce O O O O", "tags": "001001101000110110010000100110111011001001111000011011011100100101110101111211211112112222121222212212221121211121221122111221112212122211222112111111111111111111111111", "positions_angstrom": [[9.808, 4.388, 5.924], [6.827, 3.411, 7.718], [9.1, 6.915, 11.967], [0.954, 9.727, 6.372], [6.502, 7.398, 5.376], [5.029, 6.69, 9.791], [2.969, 4.503, 9.099], [2.878, 5.903, 8.28], [8.288, 7.539, 9.732], [0.759, 0.532, 5.386], [5.803, 4.938, 5.928], [9.678, 7.114, 7.379], [11.045, 5.457, 15.806], [4.888, 0.324, 11.517], [9.866, 4.404, 7.539], [2.998, 7.93, 9.704], [10.656, 2.232, 12.292], [4.779, 7.23, 7.213], [6.358, 0.833, 6.36], [8.446, 9.858, 13.369], [8.28, 4.0, 5.53], [10.03, 7.358, 5.816], [0.396, 3.266, 5.431], [7.738, 0.859, 7.258], [6.359, 4.153, 10.216], [0.888, 8.255, 5.69], [6.811, 3.658, 6.121], [10.054, 10.124, 10.642], [0.929, 0.46, 10.705], [4.859, 0.7, 7.076], [10.486, 4.414, 9.049], [4.134, 7.278, 12.411], [7.119, 8.902, 12.927], [3.263, 0.778, 7.51], [5.822, 3.272, 8.986], [3.062, 4.995, 10.692], [3.914, 7.117, 8.556], [10.159, 9.804, 7.394], [4.885, 0.496, 9.881], [6.037, 6.415, 6.571], [4.265, 3.652, 8.537], [7.977, 2.741, 11.832], [5.835, 1.739, 9.491], [1.516, 3.844, 8.925], [3.562, 7.007, 14.063], [0.844, 1.93, 6.236], [7.196, 6.24, 7.729], [6.655, 10.052, 5.378], [10.175, 5.834, 5.25], [9.7, 4.545, 12.577], [10.424, 5.928, 9.745], [2.39, 1.992, 6.799], [10.516, 8.553, 10.426], [1.388, 1.185, 12.123], [7.415, 8.677, 5.773], [8.996, 10.218, 11.854], [9.72, 3.465, 10.093], [3.445, 0.741, 9.13], [9.21, 0.554, 7.905], [8.287, 7.394, 8.148], [9.537, 3.196, 11.708], [6.299, 2.237, 5.515], [8.869, 8.301, 5.128], [9.716, 7.164, 10.525], [10.222, 1.77, 7.436], [5.371, 3.055, 12.379], [5.598, 9.57, 9.524], [6.69, 3.737, 11.772], [7.6, 8.695, 7.415], [9.096, 0.243, 9.464], [2.43, 9.941, 7.04], [8.624, 5.69, 12.956], [4.77, 1.046, 14.316], [7.022, 0.312, 19.951], [7.08, 5.1, 19.856], [7.032, 8.65, 23.666], [9.373, 6.549, 16.242], [9.064, 0.072, 17.82], [3.534, 8.653, 23.668], [7.086, 6.284, 16.57], [10.777, 8.118, 16.279], [10.4, 9.107, 18.055], [1.752, 2.966, 14.778], [5.278, 6.247, 21.664], [2.268, 2.057, 17.606], [4.793, -0.058, 17.876], [5.277, 2.249, 23.24], [10.53, 6.211, 23.625], [1.78, 8.972, 21.855], [3.53, 3.398, 23.677], [8.939, 5.213, 17.816], [7.028, 0.956, 23.611], [5.213, 5.111, 18.054], [3.531, 10.087, 22.134], [1.773, 1.002, 21.655], [7.032, 10.088, 22.138], [5.276, 0.997, 21.654], [4.929, 7.022, 14.881], [10.532, 10.091, 22.141], [10.532, 8.655, 23.672], [10.386, 5.13, 20.085], [5.281, 8.97, 21.849], [8.781, 1.0, 21.658], [5.282, 7.503, 23.244], [1.867, 0.995, 19.45], [8.873, 1.073, 19.491], [1.778, 2.249, 23.245], [3.596, 3.795, 18.303], [7.025, 3.398, 23.668], [1.726, 6.266, 19.647], [8.628, 6.574, 19.523], [10.313, 3.772, 18.433], [8.783, 7.504, 23.245], [3.358, 7.608, 19.484], [7.029, 4.838, 22.144], [3.529, 4.839, 22.15], [5.292, 6.496, 19.505], [7.881, 0.602, 14.173], [1.781, 7.506, 23.25], [10.528, 0.959, 23.615], [5.529, 2.659, 18.35], [3.421, 2.264, 19.778], [10.743, 7.563, 19.396], [10.53, 4.841, 22.151], [8.784, 6.25, 21.663], [0.939, 9.306, 14.718], [6.928, 7.598, 19.737], [8.35, 2.878, 18.78], [8.781, 3.724, 21.858], [8.784, 8.972, 21.852], [10.744, 2.216, 19.595], [3.531, 6.21, 23.621], [8.851, 7.787, 17.849], [3.526, 0.956, 23.606], [1.78, 3.725, 21.863], [7.034, 6.208, 23.615], [6.973, 4.084, 17.757], [10.562, -0.252, 19.948], [5.276, 3.721, 21.852], [8.779, 2.252, 23.245], [10.528, 3.4, 23.677], [5.19, 1.096, 19.522], [3.609, -0.295, 20.03], [1.776, 6.252, 21.667], [5.942, 7.564, 16.248], [4.85, 7.789, 17.663], [9.592, 8.988, 14.049], [1.395, 0.036, 13.206], [1.21, 2.014, 16.165], [3.568, 6.646, 10.912], [7.138, 5.165, 12.453], [2.765, 5.601, 13.955], [10.284, 2.816, 16.708], [8.646, 6.23, 14.419], [6.99, 2.819, 16.183], [2.572, 8.206, 14.376], [2.023, 9.68, 18.136], [4.424, 1.608, 12.754], [0.909, 0.328, 15.925], [3.703, 9.103, 18.468], [2.024, 4.663, 15.302], [6.566, 9.14, 15.827], [6.217, 8.478, 11.23], [6.462, 0.819, 15.843], [1.668, 4.722, 18.364], [3.576, 5.095, 20.02], [2.832, 1.943, 12.055], [3.333, 4.431, 16.402]]}, "run_times": ["melt and quench of 2 cells with the learned potential PET-MAD, 64 runs (168 atoms): 2,099 to 6,248 s each on 4 vCPUs (AMD EPYC, Intel Xeon).", "r²SCAN relaxation, 127 runs (168 atoms): 336 to 10,335 s each on 16 vCPUs (AMD EPYC, Intel Xeon).", "HSE06 single point, 4 runs (168 atoms): 605 to 1,280 s each on 16 vCPUs (AMD EPYC, Intel Xeon)."]}